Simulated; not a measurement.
{"formula": "TlBiP2S6", "space_group": "P2_1", "property": "lattice thermal conductivity", "of": {"temperature_K": 300}, "method": {"name": "the phonons' Boltzmann equation with three-phonon, four-phonon and isotope scattering, and wave-like tunnelling between branches, on forces from r²SCAN", "program": "The DFT code, phono3py 4.13 and FourPhonon 1.3, with our own scripts for the force constants", "known_error": "In our test of r²SCAN near 300 K on 7 crystals with such strongly damped phonons, it was typically a factor of 1.4 from the measured value, and mostly too low."}, "notes": ["The conductivity is a mean over directions, for the perfect lattice as it is at 0 K, whether or not that survives to this temperature.", "The force constants were fitted to the forces in 142 randomly displaced supercells, with Born charges found by perturbation theory with r²SCAN.", "The strongest bonds set the cubic forces' share, which says little of a loosely held atom.", "The carriers' medians are weighted by the heat that each mode carries, and that of the free path needn't be the product of the other two. These medians follow whichever modes still carry the heat, so more scattering can raise them.", "Branches are counted from the lowest at each wavevector.", "The phonons' mesh has 315 wavevectors, and a listed mode's share of the heat is that of all its equivalent wavevectors together. The modes nearest Γ also stand for the longer waves that the mesh misses, so their shares, and those of the lowest frequencies, depend on the mesh. The four-phonon rates are sampled at random, so the lifetime and share of a mode that is scattered mostly that way can be far off.", "Tunnelling between branches is in the conductivity, and is left out of the shares of the heat and of the medians.", "Wavevectors q are in the reciprocal axes of the conventional cell.", "The vibrations are calculated without spin–orbit coupling, which can shift them with such heavy atoms.", "The remaining notes are on the crystal's structure and ground state.", "Without spin–orbit coupling, the gap in r²SCAN of a compound of Pb, Bi or Po can be far wider than the real one, as it is in PbTe and Bi₂Te₃.", "With spin–orbit coupling a gap in r²SCAN is usually too narrow, so it needn't be nearer the real one than the gap without."], "caution": "Some of these results are doubtful; see the notes after them.", "values": {"conductivity_W_per_m_K": 0.41, "conductivity_by_axis_W_per_m_K": {"a": 0.42, "b": 0.41, "c": 0.39}, "principal_conductivities_W_per_m_K": [0.35, 0.41, 0.47], "isotopically_pure_conductivity_W_per_m_K": 0.41, "conductivity_in_100_nm_grains_W_per_m_K": 0.35, "conductivity_by_axis_within_one_100_nm_grain_W_per_m_K": {"a": 0.35, "b": 0.36, "c": 0.33}, "frequency_below_which_heat_is_carried_in_100_nm_grains_cm-1": {"50%": 20, "90%": 83}, "percent_of_heat_by_the_lowest_three_branches_in_100_nm_grains": 76, "lattice_thermal_diffusivity_mm2_per_s": 0.28, "isochoric_heat_capacity_MJ_per_m3_K": 1.45, "heat_carriers": {"median_free_path_nm": 19, "median_speed_km_per_s": 1.3, "median_lifetime_ps": 12, "percent_of_heat_capacity_that_carries_half_the_heat": 0.34}, "frequency_below_which_heat_is_carried_cm-1": {"50%": 18, "90%": 55}, "percent_of_heat_by_frequency_cm-1": {"0 to 20": 58, "20 to 40": 28, "40 to 60": 5, "60 to 80": 1, "80 to 100": 2, "100 to 120": 1, "over 120": 5}, "percent_of_heat_by_branch": {"1": 30, "2": 33, "3": 18, "4": 1, "5": 1, "6": 1, "7 to 60": 16}, "modes_that_carry_the_most_heat": [{"branch": 2, "at": "q = (1/9, 0, 0)", "equivalent_wavevectors": 2, "frequency_cm-1": 9, "speed_km_per_s": 1.9, "lifetime_ps": 50, "percent_of_heat": 5.0}, {"branch": 3, "at": "q = (0, 0, 1/5)", "equivalent_wavevectors": 2, "frequency_cm-1": 18, "speed_km_per_s": 2.5, "lifetime_ps": 19, "percent_of_heat": 4.4}, {"branch": 1, "at": "q = (1/9, 0, 0)", "equivalent_wavevectors": 2, "frequency_cm-1": 8, "speed_km_per_s": 1.4, "lifetime_ps": 64, "percent_of_heat": 3.8}, {"branch": 1, "at": "q = (0, 1/7, 0)", "equivalent_wavevectors": 2, "frequency_cm-1": 9, "speed_km_per_s": 1.4, "lifetime_ps": 52, "percent_of_heat": 3.8}, {"branch": 2, "at": "q = (1/9, 1/7, 0)", "equivalent_wavevectors": 4, "frequency_cm-1": 14, "speed_km_per_s": 1.6, "lifetime_ps": 20, "percent_of_heat": 3.0}, {"branch": 2, "at": "q = (0, 1/7, 0)", "equivalent_wavevectors": 2, "frequency_cm-1": 12, "speed_km_per_s": 1.8, "lifetime_ps": 25, "percent_of_heat": 2.8}, {"branch": 2, "at": "q = (0, 1/7, 1/5)", "equivalent_wavevectors": 4, "frequency_cm-1": 13, "speed_km_per_s": 1.4, "lifetime_ps": 24, "percent_of_heat": 2.6}, {"branch": 2, "at": "q = (0, 0, 1/5)", "equivalent_wavevectors": 2, "frequency_cm-1": 12, "speed_km_per_s": 1.6, "lifetime_ps": 29, "percent_of_heat": 2.6}], "heat_capacity_weighted_anharmonic_linewidth_percent_of_frequency": 4.9, "cubic_forces_at_classical_thermal_displacements_percent_of_harmonic": 16, "four_phonon_percent_of_heat_carrying_phonons_scattering": 19, "tunnelling_percent_of_conductivity": 31}, "structure": {"cell": {"a": 6.684, "b": 7.519, "c": 9.936, "beta": 91.58}, "sites": [["Tl", "2a", 0.1944, 0, 0.0021], ["Bi", "2a", 0.2924, 0.2601, 0.4838], ["P", "2a", 0.1895, 0.7151, 0.3272], ["P", "2a", 0.3004, 0.4904, 0.2006], ["S", "2a", 0.071, 0.3017, 0.7521], ["S", "2a", 0.0903, 0.3001, 0.2304], ["S", "2a", 0.1546, 0.601, 0.5143], ["S", "2a", 0.3309, 0.5732, 0.0143], ["S", "2a", 0.411, 0.9034, 0.328], ["S", "2a", 0.4473, 0.9111, 0.692]], "relaxed_in": "r²SCAN", "starting_structure": "a measured one from the Crystallography Open Database"}, "ground_state": {"method": "r²SCAN", "program": "dft", "energy_above_hull_meV_per_atom": 0, "magnetic_order": "none"}, "notes_on_the_results": {"notes": ["The direction of the lowest principal value lies 36° from c.", "The conductivity would be 20% higher without four-phonon scattering, and unchanged in the relaxation-time approximation.", "Our own correction for the longest sound waves, which phono3py's mesh samples poorly, gives 14% of the conductivity.", "The grains' walls are taken to scatter every phonon. The conductivity in grains includes 0.13 W/(m K) of tunnelling, which was calculated again with the walls' scattering added to the modes' widths. The values by axis within one grain include tunnelling.", "Tunnelling isn't calculated again for the mean values without four-phonon scattering and with one isotope of each element, but is held at 0.13 W/(m K).", "By the fitted force constants, the lowest optical mode at Γ is 31 cm⁻¹, with 53% of its kinetic energy on Tl and 40% on Bi; and the lowest mode of the waves that double the cell, at q = (0, 0, 1/2), is 19 cm⁻¹, moving the atoms mostly along a, with 49% of its kinetic energy on Bi, 28% on S and 14% on Tl. Under 40 cm⁻¹ the fit can be off by tens of cm⁻¹, and can hide a weak instability. A mode can be low because its atoms are heavy, so these shares needn't show which atom is held most loosely.", "At 300 K its phonons are strongly damped. Heat then also shifts their frequencies, which is left out, and can change the value by a third or more.", "A separate calculation of its harmonic spectrum, by frozen waves, found no imaginary mode at its own wavevectors."]}, "run_times": {"this_property": ["Drawing of randomly displaced supercells: 5 s on 4 vCPUs (AMD EPYC).", "r²SCAN single point, 146 runs: from 6 s (60 atoms, 6 k-points) to 71 s (100 atoms, 2×2×2 k-mesh) on 16 vCPUs, summing to 47 min.", "r²SCAN DFPT permittivity and Born charges with their ground state (20 atoms, 36 k-points, further k-points of its own for the field's response): 49 s on 16 vCPUs (AMD EPYC).", "phono3py and FourPhonon, phonon Boltzmann transport with three-phonon scattering and randomly sampled four-phonon processes, after a fit of force constants to given forces (20 atoms, 315 three-phonon q-points): 15 min on 16 vCPUs (AMD EPYC).", "Together these used 17 vCPU-hours."]}}